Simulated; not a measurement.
{"formula": "Ca2SnO2S2", "space_group": "C2/m", "property": "Bader charges", "method": {"name": "r²SCAN, with Bader's analysis of the density", "program": "our DFT code", "known_error": "In our tests on over 100 crystals, our DFT code's and VASP's mean charges of an element differed by 0.01 e in the median, and by about 0.3 e at most, in perchlorates, where our DFT code's match a calculation with all the electrons."}, "notes": ["A Bader charge is not an oxidation state: in a salt it's usually smaller, and in an alloy it also counts how the atoms share the space.", "Our own script averages the atoms' charges, and gives any maximum of the density on a bond between two like atoms of a non-metal or metalloid to those atoms.", "The values leave out spin–orbit coupling.", "The remaining notes are on the crystal's structure and ground state.", "The gap in r²SCAN is typically 20 to 30% too narrow, by our tests."], "structure": {"cell": {"a": 11.977, "b": 3.708, "c": 6.76, "beta": 122.36}, "sites": [["Ca", "4i", 0.1956, 0, 0.7405], ["Sn", "2a", 0, 0, 0], ["O", "4i", 0.1849, 0, 0.0724], ["S", "4i", 0.436, 0, 0.6849]], "relaxed_in": "r²SCAN", "starting_structure": "a calculated one from the Alexandria database"}, "values": {"mean_charges_e": {"Ca": 1.58, "Sn": 2.09, "O": -1.36, "S": -1.26}, "mean_basin_volumes_Å3": {"Ca": 13.1, "Sn": 12.4, "O": 14.3, "S": 29.8}}, "ground_state": {"method": "r²SCAN", "program": "our DFT code", "energy_above_hull_meV_per_atom": 64, "magnetic_order": "none"}, "run_times": {"this_property": ["Our DFT code, r²SCAN single point with Bader charges (7 atoms, 300 k-points): 12 s on 4 vCPUs (AMD EPYC)."]}}